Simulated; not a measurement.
{"formula": "BaZnOS", "space_group": "Cmcm", "property": "relaxed structure and ground state", "method": {"name": "r²SCAN", "program": "VASP 6.6.1", "in_general": "The crystal is relaxed with density functional theory in VASP, a plane-wave PAW code, using r²SCAN, a meta-GGA functional, with spin. DFT starts from a learned potential's guess (PET-MAD or PET-OMat) where that lies near the starting structure, and from the starting structure too where the guess goes far. A few collinear magnetic orders are tried wherever a moment survives, and the relaxation keeps the starting symmetry unless such an order lowers it. All this is at 0 K, for perfectly ordered crystals, without zero-point energy, spin–orbit coupling, a Hubbard U or long-range dispersion forces. VASP gives the energies, forces and stresses, and our own optimiser moves the atoms and the cell, with the stress corrected for the finite cutoff."}, "structure": {"cell": {"a": 3.952, "b": 12.915, "c": 6.126}, "sites": [["Ba", "4c", 0, 0.3927, 0.25], ["Zn", "4c", 0, 0.0973, 0.25], ["O", "4a", 0, 0, 0], ["S", "4c", 0, 0.6921, 0.25]], "relaxed_in": "r²SCAN", "starting_structure": "a measured one from the Crystallography Open Database", "before_relaxation": {"space_group": "Cmcm", "cell": {"a": 3.962, "b": 12.854, "c": 6.117}, "sites": [["Ba", "4c", 0, 0.3921, 0.25], ["Zn", "4c", 0, 0.0978, 0.25], ["O", "4a", 0, 0, 0], ["S", "4c", 0, 0.6939, 0.25]]}}, "values": {"volume_Å3_per_atom": 19.54, "density_g_per_cm3": 5.33, "formation_energy_eV_per_atom": -2.055, "cohesive_energy_eV_per_atom": 4.36, "band_gap_eV": 2.69, "least_direct_gap_eV": 2.96, "magnetic_order": "none"}, "measured": ["Measured at 240 K: a = 3.962 Å, b = 12.854 Å and c = 6.117 Å (Broadley et al., Inorganic Chemistry, 2005; COD 4310117). The relaxed volume is 0.4% larger. In the measured cell, the relaxed fractional coordinates put every atom within 0.03 Å of its measured place."], "notes_on_the_results": {"notes": ["Relaxed BaZnOS: space group Cmcm, 8 atoms in the primitive cell, 19.54 Å³ per atom, 5.33 g/cm³", "Neighbours: Ba has 4 O at 2.86 Å and 4 S (2 at 3.25 and 2 at 3.26 Å) [1 more S at 3.87 Å]. Zn has 2 O at 1.98 Å (101° apart) and 2 S at 2.32 Å [ZnO₂S₂ tetrahedron, angles 101 to 116°]. O has 2 Zn at 1.98 Å (180° apart) and 4 Ba at 2.86 Å. S has 2 Zn at 2.32 Å (116° apart) and 4 Ba (2 at 3.25 and 2 at 3.26 Å). The shortest Ba–Zn distance is 3.30 Å, Ba–Ba 3.95 Å and Zn–Zn 3.95 Å.", "Formation energy: −2.055 eV per atom, from bcc Ba (space group Im-3m), hcp Zn (space group P6_3/mmc), O₂ molecules and orthorhombic S₈ (space group Fddd).", "Magnetism: no moments survive from a start with parallel spins.", "Band gap (r²SCAN): 2.69 eV, indirect, from Γ to the zone-boundary point k = (0, 1, 0). The least direct gap is 2.96 eV, at Γ. Here k is in the reciprocal axes of the conventional cell."]}, "run_times": {"this_calculation": ["VASP, r²SCAN single point, 2 runs (8 atoms): 1.7 min (45 k-points, spin-polarised, light settings) and 3.0 min (144 k-points) on 4 vCPUs (Intel Xeon).", "The learned potential PET-OMat, finite-difference Hessian to precondition DFT's relaxation (8 atoms): 9 s on 4 vCPUs (AMD EPYC).", "VASP, r²SCAN relaxation (8 atoms, 45 k-points, 3 steps): 4.7 min on 4 vCPUs (Intel Xeon).", "VASP, r²SCAN single point with band energies (8 atoms, 60 k-points, bands at 91 k-points): 4.8 min on 4 vCPUs (Intel Xeon).", "Together these used 57 vCPU-minutes."]}}